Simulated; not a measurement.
{"formula": "CaNiSi", "space_group": "P2_13", "property": "optical response and colour of a metal", "method": {"name": "r²SCAN", "program": "dft", "known_error": "In our tests on 21 metals, its reflectance near 633 nm missed the measured one by 4 percentage points in the median, but by 19 to 28 in copper, TiN and AuAl₂, and in an earlier test by 38 in VN."}, "notes": ["The spectrum is that of independent particles, without local fields or spin–orbit coupling. The free electrons' damping isn't calculated, but taken as 0.1 eV. The transitions between bands are smeared by 0.1 eV, and their lifetimes, which would smooth peaks and dips, are left out.", "A reflectance is a flat surface's at normal incidence, and the colour is that of its mirror reflection in daylight. They and ε are means over polarisations. The film is free-standing and has that mean ε, and the sunlight is AM1.5G. The sphere is far smaller than the wavelength, and a value for a range is a mean over photon energy.", "The lowest plasmon is taken as the first energy at which ε₁ rises through zero with an ε₂ under 2, or under 5 if that zero is sharp. The strongest peak of energy loss can lie far higher. Over 8 eV ε₁ often grazes zero, so the plasmon can be many eV wide, and another zero could have counted. Its energy hasn't been tested against measurement."], "structure": {"cell": {"a": 6.099}, "sites": [["Ca", "4a", 0.114, 0.114, 0.114], ["Ni", "4a", 0.8371, 0.8371, 0.8371], ["Si", "4a", 0.4093, 0.4093, 0.4093]], "relaxed_in": "r²SCAN", "starting_structure": "a calculated one from the Alexandria database"}, "values": {"unscreened_plasma_energy_of_free_electrons_eV": 2.62, "lowest_plasmon_eV": 13.96, "interband_onset_eV": null, "reflectance_percent": {"450 nm": 57, "550 nm": 58, "633 nm": 56, "650 nm": 57}, "permittivity_at_633_nm": {"ε1": -2.5, "ε2": 20}, "interband_ε2": {"0.5 eV": 29, "0.75 eV": 43, "1 eV": 42, "1.25 eV": 22, "1.5 eV": 27, "2 eV": 20, "3 eV": 7.5, "5 eV": 6.2}, "plasmonic_quality_−ε1/ε2_at_633_nm": 0.13, "colour_CIELAB": {"L*": 80, "a*": -1, "b*": 0, "C*": 2}, "sunlight_absorbed_by_an_opaque_piece_percent": 43, "daylight_through_a_10_nm_film_percent": 25, "absorption_of_a_small_sphere_in_water_um2_per_um3": {"400 to 700 nm": 21, "700 to 1350 nm": 5.2}, "mean_interband_ε2_from_800_to_2500_nm": 33}, "ground_state": {"method": "r²SCAN", "program": "dft", "energy_above_hull_meV_per_atom": 13, "magnetic_order": "none"}, "notes_on_the_results": {"notes": ["The mean ε₁ first rises through zero at 0.38 eV, but with an ε₂ of 38 that is too damped to count as a plasmon. The lowest zero that is sharp, or has little loss, is the plasmon at 13.96 eV.", "Up to 8 eV, the mean ε₂ of the transitions between bands has local peaks of 44 at 0.8 eV and 7.2 at 4.0 eV. It is already over 1 at 0.3 eV, the lowest energy that is looked at, so no onset is given. A clear window, in which it stays under 1 just above the plasmon, is looked for only where the plasmon lies under 5 eV.", "Between 0.5 and 5 eV, a small sphere of it in water absorbs with its most prominent peak at 3.28 eV, where its cross-section for each volume is 57 μm² per μm³ and ε is −2.2 + 5.8i. By 5 eV that cross-section has risen further, to 74. The sphere's plasmon needs ε₁ near −3.5 and a small ε₂.", "The remaining notes are on the crystal's structure and ground state.", "The crystal lies 13 meV per atom above another structure of this formula, one built by analogy with a form of CaPdSi, in space group P2_1/c."]}, "run_times": {"this_property": ["r²SCAN single point with independent-particle optics (12 atoms, 250 k-points, 171 bands, k·p interpolation between the k-points): 2.8 min on 4 vCPUs (Intel Xeon)."]}}